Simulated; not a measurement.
{"material": "amorphous SiO₂/largely crystalline HfO₂ with an oxide layer of 75% Sr and 25% Ba", "family": "dipole layers between amorphous silica and largely crystalline hafnia", "design": {"dopant": "Ba", "codopant": "Sr", "share": 75}, "added_cations_1e14_per_cm2": {"Ba": 1.81, "Sr": 5.44}, "method": "Learned potentials made this structure. NEP89 quenched the two films, and PET-MAD relaxed them, and then, with every mass set to 25 u, melted the middle of the stack at 5000 K, held it at 3200 K for 4.5 ps, cooled it to 1400 K in 9 ps and then to 100 K, and relaxed it. r²SCAN at 500 eV (PAW, Γ point, dipole correction) then relaxed it for up to 12 steps, towards 0.12 eV/Å. Atoms tagged 0 stayed where the potentials put them, and those tagged 2 moved as one body. The undoped stacks' and crystalline oxides' values were calculated beforehand in the DFT code, with the same PAW files. A threshold shift is the vacuum step of a blank, which is the same stack with a layer of HfO₂, less this stack's.", "check_against_measurements": "This method missed its check: for six elements, differences between mean shifts were 0.32 V off, where 0.25 was allowed and predicting no change gives 0.44. That supports a large change's direction, and not its size. The other quantities are unchecked. No measured shift was compared for Ba. Measured with Sr alone, in other stacks: the most negative of five caps of unknown dose (Kirsch et al., Applied Physics Letters, 2008), whose shifts were 0.25 to 0.6 V in size (Sivasubramani et al., VLSI Symposium 2007).", "limits": "There is no silicon channel, gate metal or fixed charge, and the layer was put at the interface by hand. The potentials have no explicit long-range electrostatics. PET-MAD's energies favour large dipoles more than r²SCAN's do, so it probably exaggerates differences between layers. The slab's free faces can set its gap. The melt's height is fixed by an assumed volume for each oxide, which the added thickness mostly repeats.", "note": "This is one small glass. Its step scatters from glass to glass by 0.6 to 1.2 V, depending on the layer, so only the mean of many is a prediction. A state's shares are as the DFT code divides it among the atoms, and another division would give other shares.", "zero_of_the_shifts": "The blank only adds HfO₂ to HfO₂, which should shift nothing, yet its vacuum step lies 0.26 ± 0.05 V from that of the stack with no layer, for an unknown cause. So the zero of these shifts is unsure by about that much, and those from the blank were mostly more negative than the measured ones.", "threshold_shift_of_all_cells_V": {"mean": -1.08, "standard_error": 0.088, "cells": 127, "mean_from_the_stack_with_no_layer": -0.823}, "r2SCAN": {"vacuum_step_hafnia_less_silica_eV": 0.055, "slab_gap_eV": 3.826, "highest_filled_state_shares": {"Si": 0.0, "O": 0.93, "Hf": 0.03, "Sr": 0.03, "Ba": 0.01}, "lowest_empty_state_shares": {"Si": 0.26, "O": 0.66, "Hf": 0.0, "Sr": 0.03, "Ba": 0.04}, "threshold_shift_V": -2.03, "largest_force_left_eV_per_angstrom": 0.103, "dopants": {"Ba": {"effective_coordination_number": 5.39, "oxygen_bond_angstrom": 2.739, "share_of_its_oxygens_on_Si": 0.85, "share_of_its_oxygens_on_Hf": 0.23}, "Sr": {"effective_coordination_number": 5.57, "oxygen_bond_angstrom": 2.554, "share_of_its_oxygens_on_Si": 0.54, "share_of_its_oxygens_on_Hf": 0.57}}, "Si_O_Si_bridges": 42, "oxygens_on_one_Si": 12, "O_O_bonds": 0}, "structure_from_the_learned_potentials": {"cell_angstrom": [10.5, 10.5, 29.0], "elements": "Si Si O O O Si O Si Si O O Si O O Si O O O O O O Si O O Si Si Si Si O O O Si O O O O Si O Si O O O O O Si O O O Si O O Si O Si O O Si O O O Si O Si O O O O O Si O Si O O O O Hf O Hf O Hf O O Hf O Hf Hf O O Hf O O O Hf O Hf O Hf O O O Hf O Hf O Hf Hf O Hf O O O O O O O O O O O O Hf O O O O Hf Hf O O Hf O O O Hf Hf Hf O Hf O O Hf O O O Sr O Sr Sr O Sr Sr O O Ba O Ba O O O Sr", "tags": "0110110001000111101101101011110110011101111111001001001110100000110001002121111122221222211212122111112211122121112121212212121212222122211122111111111111111111", "positions_angstrom": [[5.265, 9.789, 6.118], [7.352, 5.927, 9.165], [0.185, 5.158, 14.065], [4.364, 3.748, 6.523], [8.5, 5.493, 10.232], [0.533, 3.725, 14.963], [2.082, 4.79, 7.174], [4.171, 7.804, 8.131], [0.012, 1.104, 6.845], [2.903, 0.127, 12.485], [4.382, 6.175, 7.851], [0.307, 8.926, 5.853], [2.952, 1.602, 7.328], [9.764, 10.255, 13.705], [10.47, 7.893, 10.766], [7.508, 0.497, 12.423], [8.84, 8.403, 16.542], [5.263, 8.869, 7.496], [0.032, 4.494, 11.42], [4.91, 9.285, 11.171], [6.665, 4.502, 8.644], [3.557, 6.077, 12.973], [1.74, 2.906, 9.103], [0.81, 10.486, 5.957], [3.843, 0.081, 11.178], [8.231, 9.89, 6.09], [0.493, 5.612, 12.531], [7.376, 8.071, 15.776], [1.808, 4.133, 15.929], [2.878, 0.555, 9.847], [0.596, 0.721, 8.343], [6.493, 1.595, 11.797], [7.868, 1.089, 15.004], [3.448, 6.298, 5.482], [4.139, 8.991, 5.192], [7.213, 6.501, 15.514], [5.013, 7.717, 10.709], [7.131, 2.33, 10.453], [2.056, 1.378, 8.661], [4.268, 4.592, 13.169], [9.259, 8.337, 9.716], [2.083, 5.856, 12.32], [6.302, 7.032, 9.881], [4.998, 1.214, 11.308], [10.084, 5.238, 10.017], [6.112, 2.727, 12.936], [1.498, 8.148, 5.062], [10.365, 4.466, 8.65], [8.161, 10.439, 13.914], [6.758, 9.815, 5.432], [2.825, 8.132, 7.273], [6.084, 3.292, 9.576], [8.307, 6.558, 7.943], [2.994, 7.885, 5.665], [4.562, 6.771, 11.906], [3.788, 7.826, 9.657], [5.713, 4.275, 12.351], [8.932, 0.849, 6.482], [10.234, 7.05, 12.258], [9.318, 9.075, 5.164], [3.603, 5.219, 6.743], [0.397, 2.699, 6.734], [4.455, 2.186, 7.13], [5.073, 0.924, 6.292], [5.266, 4.049, 10.775], [0.507, 6.58, 9.919], [5.297, 2.321, 8.528], [10.45, 8.149, 7.272], [1.056, 3.74, 7.843], [3.375, 6.929, 14.29], [9.045, 8.014, 8.101], [8.076, 9.159, 7.523], [2.085, 5.769, 23.878], [2.166, 1.446, 16.356], [9.081, 5.769, 23.874], [9.032, 8.654, 18.665], [5.518, 7.11, 20.067], [3.9, 5.829, 19.743], [2.052, 5.108, 20.231], [7.397, 0.873, 19.83], [9.074, 2.96, 23.934], [2.08, 0.519, 23.884], [0.332, 1.811, 23.512], [0.336, 0.557, 21.928], [9.089, 3.425, 18.518], [9.087, 9.648, 22.414], [9.086, 0.52, 23.886], [0.331, 3.284, 22.126], [3.833, 7.059, 23.51], [3.974, 9.935, 18.174], [7.454, 2.146, 18.075], [5.582, 8.209, 23.937], [7.308, 6.015, 19.817], [5.578, 0.519, 23.87], [2.09, 8.906, 18.051], [7.34, 0.552, 21.928], [2.084, 4.397, 22.407], [7.379, 4.703, 18.259], [3.91, 4.618, 18.132], [3.601, 7.395, 18.385], [5.662, 3.4, 18.305], [5.562, 9.876, 20.28], [9.078, 4.394, 22.408], [7.319, 5.805, 21.928], [0.21, 5.947, 19.807], [3.901, 0.797, 19.724], [9.136, 1.972, 20.018], [5.576, 4.399, 22.411], [2.085, 2.961, 23.935], [9.066, 4.605, 20.275], [2.083, 8.211, 23.936], [0.261, 2.262, 18.12], [0.604, 7.542, 18.593], [7.313, 9.989, 18.37], [7.337, 8.53, 22.125], [5.62, 3.446, 16.268], [5.578, 5.767, 23.889], [9.102, 9.928, 20.283], [3.821, 0.55, 21.923], [2.186, 1.962, 19.662], [5.584, 9.64, 22.407], [5.575, 2.959, 23.935], [2.086, 9.908, 20.15], [3.834, 8.526, 22.117], [4.131, 2.01, 18.006], [3.828, 1.81, 23.504], [2.254, 2.847, 17.662], [3.83, 3.273, 22.11], [5.572, 4.61, 20.198], [7.332, 7.058, 23.512], [0.336, 8.53, 22.115], [0.337, 5.806, 21.923], [7.325, 3.279, 22.116], [0.415, 0.86, 19.762], [0.336, 7.063, 23.506], [2.084, 9.647, 22.409], [3.837, 5.802, 21.926], [5.568, 8.588, 18.668], [0.213, 10.065, 18.209], [7.313, 7.475, 18.438], [7.328, 1.813, 23.506], [9.088, 8.209, 23.938], [5.658, 1.922, 19.933], [5.954, 8.569, 16.527], [0.134, 6.57, 16.302], [6.888, 5.172, 12.799], [6.075, 0.679, 16.514], [7.535, 4.104, 14.922], [9.701, 3.472, 15.837], [10.291, 0.79, 16.056], [4.735, 6.144, 16.147], [0.828, 9.13, 11.224], [0.9, 2.572, 13.896], [0.2, 1.11, 11.708], [1.638, 8.621, 16.183], [3.444, 2.258, 14.302], [9.066, 7.163, 20.093], [7.418, 9.058, 14.407], [10.423, 4.955, 18.127], [1.658, 8.787, 13.637]]}, "structure_after_r2SCAN": {"cell_angstrom": [10.5, 10.5, 29.0], "elements": "Si Si O O O Si O Si Si O O Si O O Si O O O O O O Si O O Si Si Si Si O O O Si O O O O Si O Si O O O O O Si O O O Si O O Si O Si O O Si O O O Si O Si O O O O O Si O Si O O O O Hf O Hf O Hf O O Hf O Hf Hf O O Hf O O O Hf O Hf O Hf O O O Hf O Hf O Hf Hf O Hf O O O O O O O O O O O O Hf O O O O Hf Hf O O Hf O O O Hf Hf Hf O Hf O O Hf O O O Sr O Sr Sr O Sr Sr O O Ba O Ba O O O Sr", "tags": "0110110001000111101101101011110110011101111111001001001110100000110001002121111122221222211212122111112211122121112121212212121212222122211122111111111111111111", "positions_angstrom": [[5.265, 9.789, 6.118], [7.344, 5.934, 9.158], [0.178, 5.274, 13.98], [4.364, 3.748, 6.523], [8.499, 5.526, 10.216], [0.575, 3.858, 14.863], [2.082, 4.79, 7.174], [4.171, 7.804, 8.131], [0.012, 1.104, 6.845], [2.986, 0.259, 12.43], [4.382, 6.175, 7.851], [0.307, 8.926, 5.853], [2.952, 1.602, 7.328], [9.914, 10.337, 13.505], [10.532, 7.96, 10.683], [7.652, 0.582, 12.252], [8.944, 8.635, 16.29], [5.263, 8.869, 7.496], [0.026, 4.548, 11.372], [4.937, 9.313, 11.133], [6.665, 4.502, 8.644], [3.55, 6.092, 12.905], [1.741, 2.906, 9.1], [0.81, 10.486, 5.957], [3.912, 0.137, 11.126], [8.231, 9.89, 6.09], [0.54, 5.67, 12.451], [7.483, 8.253, 15.552], [1.863, 4.303, 15.769], [2.92, 0.579, 9.811], [0.596, 0.721, 8.343], [6.575, 1.647, 11.709], [8.027, 1.136, 14.818], [3.448, 6.298, 5.482], [4.139, 8.991, 5.192], [7.307, 6.683, 15.324], [5.032, 7.747, 10.689], [7.193, 2.421, 10.385], [2.056, 1.378, 8.661], [4.328, 4.652, 13.142], [9.26, 8.367, 9.698], [2.133, 5.776, 12.183], [6.299, 7.054, 9.841], [5.106, 1.227, 11.18], [10.076, 5.29, 9.979], [6.147, 2.747, 12.859], [1.498, 8.148, 5.062], [10.365, 4.466, 8.65], [8.31, 10.503, 13.719], [6.758, 9.815, 5.432], [2.825, 8.132, 7.273], [6.073, 3.309, 9.56], [8.307, 6.558, 7.943], [2.994, 7.885, 5.665], [4.58, 6.822, 11.892], [3.789, 7.839, 9.652], [5.732, 4.291, 12.293], [8.932, 0.849, 6.482], [10.347, 7.14, 12.18], [9.318, 9.075, 5.164], [3.603, 5.219, 6.743], [0.397, 2.699, 6.734], [4.455, 2.186, 7.13], [5.073, 0.924, 6.292], [5.21, 4.038, 10.738], [0.505, 6.62, 9.828], [5.297, 2.321, 8.528], [10.45, 8.149, 7.272], [1.056, 3.74, 7.843], [3.272, 6.966, 14.189], [9.045, 8.014, 8.101], [8.076, 9.159, 7.523], [2.181, 6.06, 23.605], [2.239, 1.638, 16.236], [9.177, 6.06, 23.602], [9.125, 8.922, 18.421], [5.613, 7.363, 19.794], [3.985, 6.089, 19.482], [2.14, 5.351, 19.952], [7.505, 1.14, 19.571], [9.17, 3.25, 23.661], [2.176, 0.809, 23.611], [0.428, 2.101, 23.239], [0.432, 0.848, 21.656], [9.19, 3.68, 18.232], [9.184, 9.939, 22.142], [9.182, 0.811, 23.613], [0.427, 3.574, 21.853], [3.929, 7.349, 23.238], [4.094, 10.178, 17.901], [7.544, 2.396, 17.809], [5.678, 8.499, 23.665], [7.412, 6.27, 19.542], [5.674, 0.809, 23.598], [2.204, 9.189, 17.819], [7.437, 0.842, 21.655], [2.18, 4.687, 22.134], [7.461, 4.952, 17.985], [3.976, 4.836, 17.895], [3.699, 7.64, 18.114], [5.761, 3.645, 18.084], [5.663, 10.136, 20.009], [9.174, 4.685, 22.136], [7.415, 6.096, 21.655], [0.303, 6.211, 19.538], [4.024, 1.038, 19.475], [9.222, 2.25, 19.756], [5.672, 4.689, 22.138], [2.181, 3.252, 23.662], [9.164, 4.877, 19.995], [2.179, 8.502, 23.664], [0.396, 2.547, 17.944], [0.762, 7.798, 18.355], [7.416, 10.237, 18.114], [7.433, 8.82, 21.853], [5.685, 3.716, 16.028], [5.674, 6.057, 23.616], [9.19, 10.21, 20.022], [3.917, 0.84, 21.65], [2.321, 2.214, 19.452], [5.68, 9.931, 22.134], [5.672, 3.25, 23.662], [2.198, 10.175, 19.867], [3.93, 8.816, 21.845], [4.263, 2.234, 17.756], [3.924, 2.1, 23.231], [2.387, 3.088, 17.498], [3.926, 3.564, 21.837], [5.664, 4.879, 19.92], [7.428, 7.349, 23.24], [0.432, 8.82, 21.843], [0.433, 6.097, 21.65], [7.422, 3.57, 21.843], [0.509, 1.137, 19.521], [0.432, 7.353, 23.233], [2.181, 9.938, 22.136], [3.933, 6.093, 21.654], [5.665, 8.832, 18.408], [0.289, 10.315, 17.984], [7.408, 7.725, 18.168], [7.424, 2.103, 23.234], [9.184, 8.5, 23.665], [5.767, 2.191, 19.697], [6.068, 8.813, 16.252], [0.293, 6.856, 16.076], [6.929, 5.207, 12.625], [6.193, 0.913, 16.293], [7.648, 4.351, 14.802], [9.756, 3.556, 15.74], [10.402, 0.944, 15.852], [4.848, 6.301, 15.946], [0.92, 9.2, 11.054], [0.928, 2.713, 13.776], [0.258, 1.274, 11.607], [1.717, 8.943, 15.948], [3.5, 2.352, 14.228], [9.169, 7.438, 19.818], [7.555, 9.116, 14.11], [10.459, 5.266, 17.837], [1.72, 8.938, 13.486]]}, "run_times": ["melt and quench of 2 cells with the learned potential PET-MAD, 64 runs (160 atoms): 2,636 to 7,212 s each on 4 vCPUs (AMD EPYC, Intel Xeon).", "r²SCAN relaxation, 127 runs (160 atoms): 93 to 1,221 s each on 16 vCPUs (AMD EPYC, Intel Xeon).", "HSE06 single point, 4 runs (160 atoms): 686 to 1,504 s each on 16 vCPUs (AMD EPYC, Intel Xeon)."]}